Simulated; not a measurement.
{"formula": "C7H16F3NO3S", "space_group": "P-1", "property": "Bader charges", "method": {"name": "r²SCAN+rVV10, with Bader's analysis of the density", "program": "our DFT code", "known_error": "In our tests on over 100 crystals, our DFT code's and VASP's mean charges of an element differed by 0.01 e in the median, and by about 0.3 e at most, in perchlorates, where our DFT code's match a calculation with all the electrons."}, "notes": ["Sites are numbered by element in the order of the structure's list, and are given only where an element's atoms differ by 0.05 e or more.", "A Bader charge is not an oxidation state: in a salt it's usually smaller, and in an alloy it also counts how the atoms share the space.", "Our own script averages the atoms' charges, and gives any maximum of the density on a bond between two like atoms of a non-metal or metalloid to those atoms.", "The remaining notes are on the crystal's structure and ground state.", "In a crystal of molecules, the gap in r²SCAN+rVV10 was typically 35 to 45% narrower than by G₀W₀ in our tests."], "structure": {"cell": {"a": 7.663, "b": 8.558, "c": 8.741, "alpha": 89.52, "beta": 93.59, "gamma": 90.39}, "sites": [["C", "2i", 0.1142, 0.2513, 0.2335], ["C", "2i", 0.218, 0.3997, 0.7462], ["C", "2i", 0.2189, 0.7899, 0.3855], ["C", "2i", 0.2534, 0.7483, 0.1029], ["C", "2i", 0.2842, 0.1212, 0.8306], ["C", "2i", 0.3377, 0.8066, 0.2534], ["C", "2i", 0.355, 0.2855, 0.8111], ["H", "2i", 0.1111, 0.4053, 0.8225], ["H", "2i", 0.1013, 0.8591, 0.3617], ["H", "2i", 0.1315, 0.8113, 0.0787], ["H", "2i", 0.1755, 0.1242, 0.905], ["H", "2i", 0.1644, 0.3626, 0.6334], ["H", "2i", 0.1803, 0.6679, 0.4008], ["H", "2i", 0.2366, 0.0734, 0.7199], ["H", "2i", 0.222, 0.6238, 0.1103], ["H", "2i", 0.2729, 0.517, 0.7351], ["H", "2i", 0.2835, 0.8324, 0.4921], ["H", "2i", 0.335, 0.7679, 0.0067], ["H", "2i", 0.3821, 0.0421, 0.8828], ["H", "2i", 0.379, 0.928, 0.2426], ["H", "2i", 0.4125, 0.328, 0.9203], ["H", "2i", 0.4465, 0.2387, 0.5996], ["H", "2i", 0.4644, 0.6019, 0.3202], ["O", "2i", 0.3507, 0.1428, 0.4311], ["O", "2i", 0.367, 0.4176, 0.3609], ["O", "2i", 0.4407, 0.2173, 0.1761], ["N", "2i", 0.499, 0.2842, 0.7019], ["S", "2i", 0.345, 0.2577, 0.3071], ["F", "2i", 0.0073, 0.2886, 0.3422], ["F", "2i", 0.0702, 0.1082, 0.1824], ["F", "2i", 0.0873, 0.3524, 0.1162]], "relaxed_in": "r²SCAN+rVV10", "starting_structure": "a measured one from the Crystallography Open Database"}, "values": {"mean_charges_e": {"C": 0.33, "H": 0.09, "O": -1.4, "N": -1.11, "S": 3.51, "F": -0.68}, "charges_of_unlike_sites_e": {"C1": 1.8, "C2": -0.02, "C3": -0.02, "C4": -0.03, "C5": -0.02, "C6": 0.3, "C7": 0.31, "H1": 0.03, "H2": 0.03, "H3": 0.03, "H4": 0.03, "H5": 0.03, "H6": 0.03, "H7": 0.03, "H8": 0.02, "H9": 0.03, "H10": 0.04, "H11": 0.05, "H12": 0.04, "H13": 0.07, "H14": 0.06, "H15": 0.49, "H16": 0.5}, "mean_basin_volumes_Å3": {"C": 8.1, "H": 6.3, "O": 18.4, "N": 10.0, "S": 4.8, "F": 15.4}}, "ground_state": {"method": "r²SCAN+rVV10", "program": "our DFT code", "energy_above_hull_meV_per_atom": 180, "magnetic_order": "none"}, "notes_on_the_results": {"notes": ["The basins leave out 4% of the cell, where the density is under 0.001 electrons per bohr³.", "The remaining notes are on the crystal's structure and ground state.", "Its volume ends 8% smaller than in the measured structure from which it began. The calculation leaves out thermal and zero-point expansion."]}, "run_times": {"this_property": ["Our DFT code, r²SCAN+rVV10 single point with Bader charges (62 atoms, 72 k-points): 28 s on 16 vCPUs (AMD EPYC)."]}}